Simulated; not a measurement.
{"formula": "Li8PbO6", "space_group": "R-3", "property": "refractive index and optical absorption", "method": {"name": "r²SCAN by independent particles, moved to HSE06's gap, without excitons, local fields, phonons or spin–orbit coupling", "program": "dft", "known_error": "In our tests on 54 crystals with direct gaps over 1.2 eV, it missed the refractive index measured below the gap by 3% on average, while Abbe numbers were about a quarter too high, and absorption near the edge was often only half the measured."}, "notes": ["Coordinates of k are in the reciprocal axes of the conventional cell.", "The remaining notes are on the crystal's structure and ground state.", "The gap in r²SCAN is typically 20 to 30% too narrow, by our tests."], "structure": {"cell": {"a": 5.521, "c": 15.626}, "sites": [["Li", "6c", 0, 0, 0.3491], ["Li", "18f", 0.0199, 0.3712, 0.8787], ["Pb", "3a", 0, 0, 0], ["O", "18f", 0.0083, 0.3559, 0.7507]], "relaxed_in": "r²SCAN", "starting_structure": "a measured one from the Crystallography Open Database"}, "values": {"refractive_index_at_long_wavelengths": 1.82, "electronic_permittivity": 3.31, "refractive_index_at_589_nm": 1.86, "refractive_index_at_589_nm_by_polarisation": {"across c": 1.85, "along c": 1.89}, "birefringence_at_long_wavelengths": 0.043, "birefringence_at_589_nm": 0.049, "abbe_number": 26, "onset_of_direct_absorption_at_1_per_μm_eV": 4.21, "onset_above_band_gap_eV": 0.12, "onset_of_direct_absorption_at_10_per_μm_eV": 4.44, "direct_absorption_at_589_nm_per_μm": 0, "efficiency_of_an_ideal_solar_cell_0.5_μm_thick_by_direct_absorption_percent": 0.0}, "ground_state": {"method": "r²SCAN", "program": "dft", "energy_above_hull_meV_per_atom": 0, "magnetic_order": "none"}, "notes_on_the_results": {"notes": ["Every transition is moved up by 0.97 eV, which makes the least direct gap 4.21 eV, as in HSE06. The band gap in HSE06 is 4.09 eV, and without phonons nothing is absorbed between the two.", "The transition across r²SCAN's least direct gap, at a point near k = (0.05, 0.01, 0.02), is allowed: its Kane energy 2|p|²/m is 1.46 eV, as a mean over polarisations (1.0 across c and 2.3 along c). That is summed over the 2 transitions within about 0.03 eV of the lowest. Another strong transition lies only 0.07 eV higher, and isn't counted.", "Up to 11 eV, the mean ε₂, smoothed, has peaks of 2.5 at 5.3 eV, 3.7 at 7.6 eV, 4.9 at 8.6 eV and 3.4 at 10.0 eV.", "The onsets share the error of HSE06's gap. In our tests on crystals other than halides to which it gave 4 to 6 eV, HSE06 missed 14 measured band gaps by 0.4 eV on average, nearly always too narrow, and 28 edges of absorption by as much, either way."]}, "run_times": {"this_property": ["HSE06 single point with band energies (15 atoms, 50 k-points, bands at 4 k-points): 11 s on 16 vCPUs (AMD EPYC).", "r²SCAN single point with independent-particle optics, 2 runs (15 atoms, 5×5×5 k-mesh): 8 s (1 k-point for the optics, 22 empty bands) and 7.3 min (36 empty bands) on 4 vCPUs (AMD EPYC).", "Together these used 33 vCPU-minutes."]}}